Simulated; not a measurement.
{"material": "Fd-3m LiZn(100) on I-42m V₃S(110)", "family": "joints between two conductors", "design": {"substrate": "V3S", "film": "LiZn", "fit": 1}, "method": "One abrupt interface between two stoichiometric slabs in vacuum, at 0 K, with the film strained to the substrate. Indices are on the axes of each space group's standard setting. Each crystal was relaxed beforehand in r²SCAN+rVV10 in VASP. The learned potential PET-MAD ranked its faces and endings, and with D3 chose the arrangement, and but for magnetic metals and some other magnets set the film's thinning and inner displacements and each slab's far face, which DFT holds as they are. r²SCAN+rVV10 in our DFT code (PAW, 480 eV, dipole correction) relaxed up to 6 Å on each side of the interface, and the same atoms of each slab alone, for up to three pairs of endings. The values are those of the pair with the highest work of separation less the cost of its two cuts, which is the potential's less what the bare slabs gain in DFT.", "check_against_measurements": {"summary": "The works were compared with published values for 30 pairs. The 6 pairs of solid elements, whose values rest on estimated surface energies, were 0.27 J/m² off (root mean square), but the 24 of a metal on a carbide, nitride or boride, mostly measured as liquid drops and then raised by 28% (the median by which the solid metals' calculated surface energies exceed their liquids' measured surface tensions), were 1.3 J/m² too high on average, and their differences hardly beat predicting none (1.15 against 1.26 J/m²). The work functions of 41 faces, nearly all of elements, were 0.31 eV off, and 0.11 eV too low on average. Works between other compounds, and the distance, are unchecked. About a fifth of the library was added after this comparison: most of its magnets, ordered alloys and semimetals, every crystal of over 24 atoms, and those with Pr, Nd or a noble gas.", "properties": {"work of separation": {"bar": "missed, with an error in a change of 1.18 J/m², against a bar of 0.45 and 1.44 for predicting no change", "least_change_taken_as_resolved": "1.45 J/m²"}, "contact potential": {"bar": "missed, with an error in a change of 0.41 eV, against a bar of 0.30 and 0.82 for predicting no change", "least_change_taken_as_resolved": "0.45 eV"}}}, "warnings": ["Nothing tests how far the two crystals would react in time, or whether this interface could be grown. Other faces, endings or oxygen contents can give very different values."], "substrate": {"formula": "V3S", "space_group": "I-42m", "lattice_lengths_A": [9.382, 9.382, 4.521], "face": "(110)", "cells_in_the_ending": 1, "outer_planes_before_relaxing": "V₃, S₂ at 0.7 Å, V at 1.4 Å, V₄ at 2.7 Å", "on_the_relaxed_bare_face": "each element's outermost atom lies at a depth of 0.0 Å for V and 0.1 Å for S", "bare_work_function_eV": 3.58}, "film": {"formula": "LiZn", "space_group": "Fd-3m", "lattice_lengths_A": [6.076, 6.076, 6.076], "face": "(100)", "cells_in_the_ending": 1, "outer_planes_before_relaxing": "LiZn, LiZn at 1.5 Å", "on_the_relaxed_bare_face": "each element's outermost atom lies at a depth of 0.0 Å for Li and 0.5 Å for Zn", "note": "The lattice lengths are the unstrained crystal's, and the bare levels the strained film's.", "bare_work_function_eV": 3.35}, "fit": "5 cells of LiZn(100) on 3 of V₃S(110), with [031] along [1-13], in 90.0 Å² and 176 atoms; the film is strained by −0.2% and −2.4% in the plane and +2.1% along its normal", "values": {"work_of_separation_J_per_m2": 1.94, "shortest_distance_across_A": 2.38, "contact_potential_eV": -0.23}, "standard_errors": {}, "definitions": {"work_of_separation_J_per_m2": "The energy to part the interface into two relaxed slabs, with the film still strained.", "shortest_distance_across_A": "The shortest distance between an atom of the substrate and one of the film.", "contact_potential_eV": "The film's work function less the substrate's, on the bare faces that join."}, "search": ["the learned potential PET-MAD, with D3's dispersion, relaxed 32 placings, and has a work of separation of 2.25 J/m² for this one", "V₃S ends, before relaxing and in one cell of its face, in V₃, S₂ at 0.7 Å, V at 1.4 Å, V₄ at 2.7 Å", "LiZn ends, before relaxing and in one cell of its face, in LiZn, LiZn at 1.5 Å"], "other_endings": [], "bonding": "shortest distance across 2.38 Å (Li–S, the film's atom first); contacts within 1.17 times their covalent radii and 0.7 Å of both atoms' shortest: Li–S 5.6 per nm² at 2.38–2.70 Å, Zn–V 13.3 per nm² at 2.45–3.11 Å, Li–V 13.3 per nm² at 2.60–3.16 Å", "structure": {"cell_A": [[6.782, 6.634, 0.0], [-6.782, 6.634, 0.0], [0.0, 0.0, 38.4]], "symbols": "V V V S S V V V V V V S S V V V V V V S S V V V V V V S S V V V V V V S S V V V V V V S S V V V V V V S S V V V V V V S S V V V V V V S S V V V V V V S S V V V V V V S S V V V V V V S S V V V Li Zn Li Zn Li Zn Li Zn Li Zn Li Zn Li Zn Li Zn Li Zn Li Zn Li Zn Li Zn Li Zn Li Zn Li Zn Li Zn Li Zn Li Zn Li Zn Li Zn Li Zn Li Zn Li Zn Li Zn Li Zn Li Zn Li Zn Li Zn Li Zn Li Zn Li Zn Li Zn Li Zn Li Zn Li Zn Li Zn Li Zn Li Zn Li Zn Li Zn", "substrate_atoms": 96, "positions_from_the_learned_potential_A": [[-3.55, 6.63, 7.11], [0.04, 9.06, 7.41], [2.3, 10.84, 7.42], [2.32, 8.5, 7.25], [0.06, 11.4, 7.24], [-5.6, 6.63, 8.21], [1.12, 7.87, 9.45], [-3.4, 5.39, 9.45], [-1.21, 9.22, 9.46], [1.05, 10.67, 9.47], [-1.03, 6.63, 10.68], [0.02, 11.37, 11.41], [2.28, 8.53, 11.4], [2.26, 10.9, 11.81], [0.0, 9.01, 11.81], [1.17, 6.63, 12.09], [-5.61, 6.63, 13.42], [2.27, 9.0, 13.72], [0.01, 10.91, 13.72], [0.01, 8.55, 14.14], [-4.51, 4.72, 14.14], [-3.31, 6.63, 14.85], [-1.16, 7.86, 16.04], [1.1, 12.05, 16.05], [1.11, 9.28, 16.05], [-3.4, 3.99, 16.03], [1.19, 6.64, 17.28], [-4.55, 4.62, 18.0], [0.04, 8.51, 18.05], [-0.07, 10.83, 18.29], [2.33, 8.97, 18.34], [-1.35, 6.68, 18.57], [5.49, 6.63, 7.11], [2.3, 2.43, 7.41], [-2.22, 10.84, 7.42], [-2.2, 8.5, 7.25], [2.32, 4.76, 7.24], [3.44, 6.63, 8.21], [-3.4, 7.87, 9.45], [-1.14, 12.02, 9.45], [1.06, 2.59, 9.46], [3.31, 4.04, 9.47], [-5.56, 6.63, 10.68], [2.28, 4.74, 11.41], [-2.25, 8.53, 11.4], [-2.26, 10.9, 11.81], [2.26, 2.37, 11.81], [-3.35, 6.63, 12.09], [3.43, 6.63, 13.42], [-2.25, 9.0, 13.71], [2.26, 4.27, 13.72], [-4.51, 8.54, 14.12], [4.53, 4.73, 14.13], [5.73, 6.64, 14.85], [1.1, 1.21, 16.05], [3.35, 5.44, 16.04], [-3.41, 9.27, 16.0], [-1.15, 10.67, 16.04], [-3.33, 6.59, 17.37], [4.49, 4.75, 17.98], [-4.49, 8.56, 17.96], [2.27, 4.24, 18.27], [-2.24, 9.09, 18.21], [-5.62, 6.6, 18.61], [0.97, 6.63, 7.11], [-2.22, 2.43, 7.41], [0.04, 4.2, 7.42], [0.06, 1.86, 7.25], [-2.2, 4.76, 7.24], [-1.08, 6.63, 8.21], [-1.14, 1.24, 9.45], [1.12, 5.39, 9.45], [3.32, 9.22, 9.46], [-1.21, 4.04, 9.47], [3.49, 6.63, 10.68], [-2.24, 4.74, 11.41], [0.02, 1.9, 11.4], [0.0, 4.26, 11.81], [-2.26, 2.37, 11.81], [5.69, 6.63, 12.09], [-1.09, 6.63, 13.42], [0.0, 2.36, 13.72], [-2.25, 4.27, 13.72], [4.53, 8.55, 14.14], [0.02, 4.73, 14.13], [1.2, 6.64, 14.85], [3.37, 7.85, 16.05], [-1.16, 5.41, 16.05], [-1.11, 2.61, 16.04], [1.09, 4.02, 16.06], [5.75, 6.64, 17.35], [0.0, 4.79, 18.07], [4.6, 8.55, 17.99], [-2.21, 4.19, 18.26], [0.09, 2.42, 18.41], [3.34, 6.68, 18.59], [-4.92, 5.85, 31.29], [-2.21, 7.18, 30.83], [-2.88, 5.19, 29.4], [-4.24, 7.85, 29.5], [-2.21, 7.18, 27.88], [-4.92, 5.86, 27.95], [-4.24, 7.85, 26.42], [-2.88, 5.19, 26.41], [-4.91, 5.88, 24.93], [-2.21, 7.19, 24.88], [-2.88, 5.27, 23.35], [-4.32, 7.82, 23.37], [-2.07, 7.19, 21.81], [-5.03, 6.04, 21.76], [-3.93, 8.19, 20.21], [-3.19, 5.62, 20.18], [-0.85, 4.53, 31.29], [1.86, 5.86, 30.83], [1.19, 3.86, 29.4], [-0.17, 6.52, 29.5], [1.86, 5.86, 27.88], [-0.85, 4.53, 27.95], [-0.17, 6.52, 26.42], [1.19, 3.87, 26.41], [-0.89, 4.51, 24.9], [1.86, 5.81, 24.88], [0.95, 3.79, 23.27], [-0.15, 6.45, 23.34], [2.04, 5.77, 22.05], [-1.02, 4.59, 21.45], [0.81, 6.35, 19.96], [1.27, 3.75, 20.62], [0.5, 8.51, 31.29], [3.21, 9.84, 30.83], [2.54, 7.85, 29.4], [1.18, 10.5, 29.5], [3.22, 9.84, 27.88], [0.51, 8.51, 27.95], [1.19, 10.5, 26.42], [2.54, 7.85, 26.41], [0.53, 8.5, 24.9], [3.25, 9.88, 24.9], [2.6, 7.89, 23.45], [1.24, 10.59, 23.42], [3.24, 10.07, 21.9], [0.57, 8.53, 22.06], [1.34, 10.6, 20.44], [2.54, 7.97, 20.73], [4.57, 7.18, 31.29], [0.5, 1.88, 30.83], [6.61, 6.52, 29.4], [-1.53, 2.54, 29.5], [0.51, 1.88, 27.88], [4.58, 7.18, 27.95], [-1.53, 2.54, 26.42], [6.61, 6.52, 26.41], [4.58, 7.22, 24.92], [0.47, 1.9, 24.91], [6.61, 6.56, 23.46], [-1.55, 2.52, 23.26], [0.35, 1.62, 21.53], [4.5, 7.0, 21.94], [-1.93, 2.3, 20.29], [6.01, 6.4, 20.09], [3.22, 3.2, 31.29], [-0.85, 11.17, 30.83], [-1.53, 9.17, 29.4], [3.9, 5.2, 29.5], [-0.85, 11.16, 27.88], [3.22, 3.2, 27.95], [3.9, 5.19, 26.42], [-1.53, 9.17, 26.41], [3.17, 3.17, 24.92], [-0.8, 11.15, 24.95], [-1.47, 9.18, 23.45], [4.0, 5.15, 23.54], [-0.76, 11.22, 21.96], [3.25, 3.18, 22.16], [3.96, 4.67, 20.34], [-1.26, 9.14, 20.53]], "relaxed_positions_A": [[-3.55, 6.63, 7.11], [0.04, 9.06, 7.41], [2.3, 10.84, 7.42], [2.32, 8.5, 7.25], [0.06, 11.4, 7.24], [-5.6, 6.63, 8.21], [1.12, 7.87, 9.45], [-3.4, 5.39, 9.45], [-1.21, 9.22, 9.46], [1.05, 10.67, 9.47], [-1.03, 6.63, 10.68], [0.02, 11.37, 11.41], [2.28, 8.53, 11.4], [2.26, 10.9, 11.81], [0.0, 9.01, 11.81], [1.17, 6.63, 12.09], [-5.61, 6.63, 13.42], [2.25, 9.01, 13.72], [0.0, 10.9, 13.72], [0.0, 8.55, 14.16], [-4.51, 4.73, 14.15], [-3.33, 6.63, 14.88], [-1.2, 7.86, 16.06], [1.07, 12.05, 16.07], [1.09, 9.26, 16.09], [-3.43, 3.99, 16.06], [1.15, 6.63, 17.32], [-4.58, 4.62, 18.03], [-0.0, 8.51, 18.09], [-0.12, 10.83, 18.34], [2.28, 8.97, 18.44], [-1.4, 6.68, 18.58], [5.49, 6.63, 7.11], [2.3, 2.43, 7.41], [-2.22, 10.84, 7.42], [-2.2, 8.5, 7.25], [2.32, 4.76, 7.24], [3.44, 6.63, 8.21], [-3.4, 7.87, 9.45], [-1.14, 12.02, 9.45], [1.06, 2.59, 9.46], [3.31, 4.04, 9.47], [-5.56, 6.63, 10.68], [2.28, 4.74, 11.41], [-2.25, 8.53, 11.4], [-2.26, 10.9, 11.81], [2.26, 2.37, 11.81], [-3.35, 6.63, 12.09], [3.43, 6.63, 13.42], [-2.26, 9.01, 13.71], [2.25, 4.26, 13.71], [-4.51, 8.53, 14.15], [4.52, 4.73, 14.15], [5.71, 6.64, 14.89], [1.06, 1.22, 16.06], [3.31, 5.43, 16.05], [-3.43, 9.27, 16.06], [-1.14, 10.68, 16.07], [-3.35, 6.59, 17.42], [4.44, 4.75, 18.01], [-4.52, 8.54, 18.02], [2.22, 4.21, 18.36], [-2.27, 9.11, 18.3], [-5.66, 6.58, 18.58], [0.97, 6.63, 7.11], [-2.22, 2.43, 7.41], [0.04, 4.2, 7.42], [0.06, 1.86, 7.25], [-2.2, 4.76, 7.24], [-1.08, 6.63, 8.21], [-1.14, 1.24, 9.45], [1.12, 5.39, 9.45], [3.32, 9.22, 9.46], [-1.21, 4.04, 9.47], [3.49, 6.63, 10.68], [-2.24, 4.74, 11.41], [0.02, 1.9, 11.4], [0.0, 4.26, 11.81], [-2.26, 2.37, 11.81], [5.69, 6.63, 12.09], [-1.09, 6.63, 13.42], [0.0, 2.37, 13.72], [-2.26, 4.26, 13.71], [4.52, 8.54, 14.16], [0.0, 4.73, 14.16], [1.18, 6.64, 14.87], [3.33, 7.85, 16.07], [-1.19, 5.41, 16.07], [-1.14, 2.62, 16.07], [1.08, 4.02, 16.09], [5.71, 6.64, 17.43], [-0.02, 4.79, 18.11], [4.57, 8.57, 18.03], [-2.22, 4.2, 18.3], [0.06, 2.43, 18.44], [3.28, 6.7, 18.56], [-4.9, 5.86, 31.6], [-2.19, 7.19, 31.15], [-2.86, 5.2, 29.72], [-4.22, 7.85, 29.82], [-2.18, 7.19, 28.19], [-4.89, 5.86, 28.27], [-4.21, 7.85, 26.73], [-2.86, 5.2, 26.73], [-4.87, 5.89, 25.19], [-2.18, 7.2, 25.16], [-2.84, 5.28, 23.58], [-4.27, 7.84, 23.56], [-2.0, 7.18, 21.92], [-4.92, 6.02, 21.92], [-3.97, 8.09, 20.29], [-3.1, 5.5, 20.32], [-0.83, 4.53, 31.6], [1.88, 5.86, 31.15], [1.21, 3.87, 29.72], [-0.15, 6.53, 29.82], [1.89, 5.86, 28.19], [-0.82, 4.53, 28.27], [-0.14, 6.52, 26.73], [1.21, 3.87, 26.73], [-0.85, 4.51, 25.19], [1.89, 5.83, 25.15], [1.07, 3.78, 23.51], [-0.12, 6.48, 23.58], [2.01, 5.79, 22.16], [-0.93, 4.56, 21.75], [0.73, 6.43, 20.05], [1.24, 3.77, 20.71], [0.53, 8.51, 31.6], [3.24, 9.84, 31.15], [2.57, 7.85, 29.72], [1.21, 10.51, 29.82], [3.24, 9.84, 28.19], [0.53, 8.51, 28.27], [1.21, 10.5, 26.73], [2.57, 7.85, 26.73], [0.56, 8.51, 25.17], [3.26, 9.88, 25.17], [2.61, 7.89, 23.62], [1.24, 10.57, 23.61], [3.26, 10.04, 22.07], [0.61, 8.54, 22.1], [1.33, 10.63, 20.51], [2.63, 7.91, 20.78], [4.6, 7.18, 31.6], [0.53, 1.88, 31.15], [6.64, 6.52, 29.72], [-1.5, 2.55, 29.82], [0.53, 1.88, 28.19], [4.6, 7.19, 28.27], [-1.5, 2.54, 26.73], [6.64, 6.52, 26.73], [4.6, 7.2, 25.17], [0.52, 1.9, 25.19], [6.66, 6.54, 23.67], [-1.52, 2.53, 23.51], [0.38, 1.64, 21.75], [4.55, 7.02, 22.09], [-1.86, 2.37, 20.41], [6.05, 6.52, 20.18], [3.24, 3.2, 31.6], [-0.83, 11.17, 31.15], [-1.5, 9.18, 29.72], [3.92, 5.2, 29.82], [-0.82, 11.17, 28.19], [3.25, 3.21, 28.27], [3.92, 5.2, 26.73], [-1.5, 9.18, 26.73], [3.21, 3.18, 25.18], [-0.8, 11.16, 25.21], [-1.45, 9.18, 23.6], [3.99, 5.15, 23.68], [-0.73, 11.25, 22.04], [3.28, 3.15, 22.16], [3.95, 4.81, 20.43], [-1.27, 9.18, 20.6]], "largest_force_eV_per_A": 0.035}, "run_times": ["structure search with the learned potential PET-MAD and D3 (176 atoms): 357 s on 16 vCPUs (AMD EPYC).", "r²SCAN+rVV10 relaxation of a slab in our DFT code, 3 runs (80 to 176 atoms): 96 to 423 s each on 16 vCPUs (Intel Xeon).", "r²SCAN+rVV10 single point of a slab in our DFT code (176 atoms): 283 s on 60 vCPUs (Intel Xeon).", "r²SCAN+rVV10 single point of a slab in our DFT code, 2 runs (80 to 96 atoms): 63 to 235 s each on 16 vCPUs (Intel Xeon)."]}